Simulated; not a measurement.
{"fragment": "RhCl(PF3)2", "formula": "RhP2ClF6", "covered_by": "CO*, 13 in the cell, or 7.3 a nm²", "face": "Rh(211)", "about": "Part of a network of reactions for the thermal atomic layer deposition of Rh on itself. The slab was cut from the crystal at rev-vdW-DF2's lattice (a = 3.811 Å), and is 8.4 Å thick, with its lowest 50% of atoms held. It has (111) terraces three atoms wide, between (100) steps. In rev-vdW-DF2's tests of this slab with Cl, CO and an adatom, a finer k-mesh than the energies' moved an energy of adsorption by up to 0.02 eV (1.3%), a wider cell (where the site was the same) by 0.006 eV (0.4%), and more held layers by 0.03 eV (1.7%), where the percentages are of those energies' mean size. The clean slab has no moment in rev-vdW-DF2, but r²SCAN+rVV10 has a magnetic state that is 2 meV an atom lower, which isn't used.", "method": "Plane-wave PAW DFT in our DFT code. rev-vdW-DF2 made the structures and vibrations, from starts that learned potentials proposed, and r²SCAN+rVV10, optB88-vdW and RPBE are single points on those structures. optB88-vdW is close kin to rev-vdW-DF2, so their agreement shows little. RPBE has no dispersion, so it binds large fragments too weakly, to the slab and to each other. A star marks what is adsorbed. Energies are electronic, with no zero-point energy unless they say so. PET-MAD ran with D3 dispersion. The slab is Rh120, with its lowest 60 atoms held, in a cell of 1.78 nm² by 25 Å, with a dipole correction. Its k-mesh is 2×2 shifted for structures and 2×2 shifted for energies, which are extrapolated from a Gaussian smearing of 0.2 eV. Each energy had a search for lower electronic states. rev-vdW-DF2's also tested for a magnet, and the other methods have spin only where it found one. In a bond or a structure the slab's atoms are marked (s) and the layer's (l), and z is from the slab's highest atom under the layer alone. Atoms count as bonded within 1.22 times the sum of their covalent radii plus 0.1 Å, and hollows of different stacking aren't told apart. Wavenumbers are with the slab held still, so by the reduced mass the stretch of a bond to one of its atoms is too low, by up to about half where that atom is much the lighter. The layer is held still too, so the stretch of a heavy atom's bond to one of its light atoms can be several times too low. The layer's copies are spectators, and whatever the equation names is added to them. Every structure has that same count, which stay whole on the slab but are arranged anew, and its energy is taken against the layer alone, as its own search arranged it, which needn't be the lowest way. What is added can squeeze the spectators into the rest of a small cell, which can cost more than on a wide face at this coverage. Only a metal atom that is added, bare or in a complex, may bond to spectators, and not if one of its ligands is their like. Any other bond to one counts as another species, and so as another step. Whether such a layer would form, or last at a process's temperature, isn't tested here.", "the_layer_alone_in_rev-vdW-DF2": {"copies_by_their_bonds": {"C to 2 Rh": 9, "C to 3 Rh": 4}}, "known_errors": ["Against 9 binding energies of H, O and small molecules on Ru, Rh and Ir, derived from measurements, the mean absolute error was 0.33 eV (29% of the mean size) in rev-vdW-DF2, 0.49 (43%) in r²SCAN+rVV10, 0.33 (29%) in optB88-vdW and 0.29 (25%) in RPBE. In rev-vdW-DF2, all of them were too strong. RPBE's error is mostly that of NH₃ and two alkanes, which it binds too weakly or not at all. In rev-vdW-DF2, 7 differences between them of over 0.2 eV (0.61 on average) were 25% off, and 100% had the right sign. So rev-vdW-DF2 missed our pass mark (0.2 eV and 25%, with differences under 50% off and 85% right in sign). Trends between faces are barely tested. No measured case had a halogen, a precursor or a large ligand, or was on Mo or a compound.", "In all 26 whole reactions that were checked against tabulated enthalpies (of metal halides, carbonyls and RuO₄), all four methods put the way from the gaseous precursor to the film too far uphill, by a mean 1.6 to 1.9 eV a molecule (47% to 57% of the mean size). Their spread doesn't show this error, and how it's shared among the steps is unknown.", "That check is of clean faces. Among spectators only two values were checked, water's binding among O on Ru and CO's barrier to burning among O on Rh (with 0.44 of a layer, against the measured 0.5), and the mean absolute error was 0.18 eV (20% of the mean size) in rev-vdW-DF2, 0.33 (37%) in r²SCAN+rVV10, 0.18 (21%) in optB88-vdW and 0.27 (30%) in RPBE. These are too few for a pass.", "A lower arrangement may exist. A fragment that is no step's reactant has seldom had such a start.", "Of 161 random states and tops on covered faces, a search twice as long from another seed found one lower by over 0.1 eV for 29 (18%), by 1.12 eV at most, and only a higher one for 25. It found one for 1 of the 2 that had none.", "In 14 random cases with no spin in the narrower cells, VASP's r²SCAN+rVV10 gave the saddles' heights over their two ends within 0.008 eV of this program's on average (1.0% of their mean size), and 0.04 eV at worst."], "search": "The learned potential PET-MAD relaxed 56 starts, and then 32 changes to the lowest. The starts brought the free molecule down onto the layer or into a hole in it, or took its poses from the clean face, so a lower form may lie behind a barrier. One more had DFT's state on the clean face, held while the spectators settled. Some were set aside, as it broke up (12 starts). Another learned potential relaxed the lowest again. DFT relaxed 5 of the proposed structures.", "reaction": "RhCl(PF3)2(g) → RhCl(PF3)2*", "its_energy_eV": {"covered": {"rev-vdW-DF2": -3.14, "r²SCAN+rVV10": -3.79, "optB88-vdW": -3.27, "RPBE": -0.24, "range": "3.55 eV, 136% of their mean size (0.65 eV without RPBE)", "signs": "agree"}, "clean": {"rev-vdW-DF2": -4.24, "r²SCAN+rVV10": -4.8, "optB88-vdW": -4.23, "RPBE": -2.22}}, "rise_from_the_clean_face_eV": {"rev-vdW-DF2": 1.1, "r²SCAN+rVV10": 1.01, "optB88-vdW": 0.96, "RPBE": 1.98, "range": "1.02 eV, 81% of their mean size (0.14 eV without RPBE)", "signs": "agree"}, "entrance": "PET-MAD pressed the molecule through the layer onto the slab and lifted it off in several ways, and DFT relaxed only the highest point of the lowest one or two, with the height of its centre held and springs that keep its bonds from stretching far, which can raise it. A point whose layer then moved by over 0.8 Å is passed over, so the easiest way in may be lower. It lay 4.5 Å from the slab, and at 0.24 eV against the free molecule in rev-vdW-DF2. It was still 1.5 Å above the layer there, so that energy probably comes from bending the molecule or rearranging the layer, which weren't told apart. It may be a real cost of getting ready to bind, or may be the search's.", "in_rev-vdW-DF2": {"bonded": "Rh to 5 Rh; Cl to 1 Rh; P to 1 Rh", "bonded_on_the_clean_face": "Rh to 5 Rh; Cl to 3 Rh; P to 1 Rh", "bonds_to_the_slab_Å": {"Rh1–Rh(s)": [2.69, 2.71, 2.72, 2.76, 2.86], "Cl2–Rh(s)": [2.36], "P8–Rh(s)": [2.52]}, "own_bonds_Å": {"Rh1–Cl2": 2.48, "Rh1–P4": 2.2, "F3–P4": 1.57, "P4–F5": 1.56, "P4–F6": 1.59, "Rh1–P8": 2.29, "F7–P8": 1.58, "P8–F9": 1.59, "P8–F10": 1.58}, "bader_charge_e": -0.16, "bader_charges_e": {"Rh1": 0.04, "Cl2": -0.36, "F3": -0.79, "P4": 2.47, "F5": -0.78, "F6": -0.81, "F7": -0.79, "P8": 2.4, "F9": -0.78, "F10": -0.79}, "work_function_eV": {"the_layer_alone": 6.81, "with_it": 6.68}, "wavenumbers_cm-1": "43 48 60 65 72 81 83 107 117 134 153 180 186 199 226 231 234 264 306 340 368 386 479 490 768 777 789 834 844 867", "to_the_nearest_spectators_Å": ["F7–O(l) 2.73", "F3–C(l) 3.11", "Cl2–C(l) 3.21"], "structure_Å": "Rh1 0.00 0.00 0.81; Cl2 1.67 -1.75 1.33; F3 2.01 1.45 2.91; P4 0.62 1.60 2.19; F5 -0.26 1.93 3.43; F6 0.77 3.10 1.68; F7 -1.29 -2.64 2.54; P8 -1.40 -1.09 2.25; F9 -0.85 -0.67 3.68; F10 -2.91 -0.82 2.61; Rh(s) -0.27 1.51 -1.60; Rh(s) 0.23 -1.14 -1.63; Rh(s) 2.09 0.63 -0.88; Rh(s) -2.35 1.04 -0.07; Rh(s) -1.92 -1.60 -0.17; Rh(s) 2.61 -2.03 -0.82; O(l) -0.96 -5.35 2.59; C(l) 4.72 1.14 1.42; C(l) 4.88 -1.62 1.47"}, "doubts": ["Some of these results are doubtful; see the notes after them."], "notes_on_the_results": {"doubts": ["On PET-MAD 12 of 56 starts of RhCl(PF3)2* broke up, so it may split where it reaches the slab, as most of those starts put it in a ready hole in the layer. Its state is only the lowest that stayed whole.", "RhCl(PF3)2* on the clean face is 0.16 eV higher in rev-vdW-DF2 in the lowest pose found with no bond past the usual limit.", "In rev-vdW-DF2 3 of 5 starts of RhCl(PF3)2* on the clean face didn't stay as they were. The lowest of those became Rh(PF3)* + PF3* + Cl*, 0.68 eV below the given state, which may be short-lived.", "On PET-MAD 63 of 112 starts of RhCl(PF3)2* on the clean face broke up, so it may split as it lands. Its state is only the lowest that stayed whole."]}, "run_times": ["a search for a fragment's layers with the learned potential PET-MAD (192 atoms): 8,826 s on 16 vCPUs (AMD EPYC).", "anneals by molecular dynamics, and relaxations with a learned potential, and not DFT (146 atoms): 90 s on one shared H100.", "relaxations with a learned potential, and not DFT, 2 runs (146 to 156 atoms): 2 to 3 s each on one shared H100.", "rev-vdW-DF2 relaxation of a slab in our DFT code, 9 runs (146 to 156 atoms): 480 to 1,630 s each on 16 vCPUs (AMD EPYC, Intel Xeon).", "rev-vdW-DF2 single point on a slab in our DFT code, with a search for lower electronic states, 6 runs (146 to 156 atoms): 99 to 856 s each on 16 vCPUs (AMD EPYC).", "a search for a fragment's poses with the learned potential PET-MAD (130 atoms): 2,266 s on 16 vCPUs (AMD EPYC).", "a search for a fragment's poses among spectators with the learned potential PET-MAD (156 atoms): 1,688 s on 16 vCPUs (AMD EPYC).", "a search for spectators' places around a held fragment with the learned potential PET-MAD (156 atoms): 408 s on 16 vCPUs (Intel Xeon).", "r²SCAN+rVV10 single point on a slab in our DFT code, with a search for lower electronic states, 4 runs (146 to 156 atoms): 263 to 422 s each on 16 vCPUs (AMD EPYC).", "optB88-vdW single point on a slab in our DFT code, with a search for lower electronic states, 4 runs (146 to 156 atoms): 104 to 268 s each on 16 vCPUs (AMD EPYC, Intel Xeon).", "RPBE single point on a slab in our DFT code, with a search for lower electronic states, 4 runs (146 to 156 atoms): 104 to 132 s each on 16 vCPUs (AMD EPYC, Intel Xeon).", "rev-vdW-DF2 force constants of an adsorbate by finite differences in our DFT code, 2 runs (156 atoms): 1,597 to 1,663 s each on 16 vCPUs (AMD EPYC).", "rev-vdW-DF2 relaxation with a molecule's height held in our DFT code, with the learned potential PET-MAD choosing the steps, 2 runs (156 atoms): 464 to 2,027 s each on 16 vCPUs (AMD EPYC)."]}